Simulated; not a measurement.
{"formula": "Li2O", "space_group": "Fm-3m", "property": "infrared spectrum", "method": {"name": "r²SCAN, from the harmonic vibrations at Γ and the Born charges", "program": "dft", "known_error": "In our tests of r²SCAN on 200 measured infrared and Raman lines of 41 crystals, half of the frequencies were within 1.6% and nine in ten within 7%, soft ones worst, but no intensity was compared with a measurement."}, "notes": ["By symmetry, the optical modes are T2g, seen in Raman spectra alone; and T1u, seen in infrared spectra alone.", "The lines are at their harmonic, transverse frequencies. Stability away from Γ wasn't calculated. Intensities are areas, averaged over directions and for a mole of the formula as it's written. A relative one has the largest as 100, and is null where symmetry forbids the line. Only the main shares of the kinetic energy are given. A line with no motion named may still stretch bonds.", "The remaining notes are on the crystal's structure and ground state.", "The gap in r²SCAN is typically 20 to 30% too narrow, by our tests."], "values": {"infrared_active_lines": 1, "strongest_line_cm-1": 459, "its_intensity_km_per_mol": 1273, "total_intensity_km_per_mol": 1273, "highest_polar_longitudinal_frequency_cm-1": 734, "lines": [{"frequency_cm-1": 459, "symmetry": "T1u", "relative_intensity": 100, "raman_active": false, "kinetic_energy": "Li 54%, O 46%", "motion": "stretches Li–O"}, {"frequency_cm-1": 546, "symmetry": "T2g", "relative_intensity": null, "raman_active": true, "kinetic_energy": "Li 100%"}]}, "structure": {"cell": {"a": 4.573}, "sites": [["Li", "8c", 0.25, 0.25, 0.25], ["O", "4a", 0, 0, 0]], "relaxed_in": "r²SCAN", "starting_structure": "a measured one from the Crystallography Open Database"}, "measured": ["The measured highest Raman-active phonon that isn't an LO mode is about 520 cm⁻¹, by Raman spectroscopy (Raji-Adefila et al., arXiv:2306.08735, 2023).", "A measured frequency includes anharmonicity, which a harmonic one leaves out, and a mode that the measurement doesn't see can lie higher."], "ground_state": {"method": "r²SCAN", "program": "dft", "energy_above_hull_meV_per_atom": 0, "magnetic_order": "none"}, "notes_on_the_results": {"notes": ["The measured lines, matched by symmetry and order, are from Karapin-Springorum et al. (PMC11711556).", "The Born charges, as means over directions and each element's atoms, are 0.90 for Li and −1.80 for O. A flat surface's strongest phonon polariton, at which the permittivity is −1, lies at 671 cm⁻¹."]}, "run_times": {"this_property": ["r²SCAN DFPT Γ-point phonons, permittivity and Born charges with their ground state (3 atoms, 7×7×7 k-mesh): 3 s on 4 vCPUs (AMD EPYC)."]}}